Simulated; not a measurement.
{"formula": "VCr3Al", "space_group": "Cm", "property": "electric field gradients and quadrupole couplings", "method": {"name": "r²SCAN", "program": "dft", "known_error": "In our tests on 74 crystals, none a known magnet or with a U, 83 quadrupole couplings lay typically 10% from the measured ones, but small ones can be far off, and in four salts with nearly degenerate d orbitals Fe's Mössbauer splittings were mostly 1.6 to 3 times too large."}, "notes": ["The gradients are for atoms at rest. Vzz is the tensor's principal value of largest size. A coupling is the size of eQVzz/h, for the isotope's tabulated quadrupole moment Q (Stone, IAEA, INDC(NDS)-0833, 2021). A site's number counts its element's sites in the structure's order.", "The gradients are those of the magnetic state, whose order, uneven filling of the orbitals or slight distortion can give a site a gradient or an asymmetry that the structure's symmetry forbids. Where it makes a site's atoms differ, the largest is given. An NQR line leaves out the hyperfine field of that order, which would split it.", "The remaining notes are on the crystal's structure and ground state.", "r²SCAN puts the magnetic metals Cr, Fe and Co too low in energy beside many of their compounds, so one that has been made can seem unstable, most of all where that element is among its competing phases.", "r²SCAN can give a metal moments that are too large, or that the real one lacks, and can choose the wrong order."], "caution": "Some of these results are doubtful; see the notes after them.", "structure": {"cell": {"a": 9.493, "b": 2.999, "c": 6.646, "beta": 134.78}, "sites": [["V", "2a", 0, 0, 0], ["Cr", "2a", 0.195, 0, 0.7763], ["Cr", "2a", 0.4158, 0, 0.6196], ["Cr", "2a", 0.6152, 0, 0.3987], ["Al", "2a", 0.8106, 0, 0.2006]], "relaxed_in": "r²SCAN", "starting_structure": "a calculated one from the Alexandria database"}, "values": {"sites": {"V": {"Vzz_1e21_V_per_m2": 2.69, "asymmetry": 0.31, "isotope": "51V", "quadrupole_coupling_size_MHz": 3.38, "highest_NQR_line_MHz": 0.717}, "Cr1": {"Vzz_1e21_V_per_m2": -1.47, "asymmetry": 0.37, "isotope": "53Cr", "quadrupole_coupling_size_MHz": 5.32, "highest_NQR_line_MHz": 2.72}, "Cr2": {"Vzz_1e21_V_per_m2": 0.8, "asymmetry": 0.94, "isotope": "53Cr", "quadrupole_coupling_size_MHz": 2.9, "highest_NQR_line_MHz": 1.65}, "Cr3": {"Vzz_1e21_V_per_m2": 1.4, "asymmetry": 0.15, "isotope": "53Cr", "quadrupole_coupling_size_MHz": 5.07, "highest_NQR_line_MHz": 2.55}, "Al": {"Vzz_1e21_V_per_m2": 0.97, "asymmetry": 0.51, "Vzz_axis": "along b", "isotope": "27Al", "quadrupole_coupling_size_MHz": 3.42, "highest_NQR_line_MHz": 0.982}}}, "ground_state": {"method": "r²SCAN", "program": "dft", "energy_above_hull_meV_per_atom": 58, "magnetic_order": "antiferromagnetic"}, "notes_on_the_results": {"notes": ["By Löwdin's projections, Al's p orbital along the axis of Vzz holds 0.79 electrons, and the two across it 0.94 each on average. These counts move charge from anions to cations, so they compare only between sites with like neighbours, and to about 0.03 electron. In our tests an imbalance of under 0.2 electron followed the gradient poorly.", "At V, Cr1, Cr2 and Cr3, a coarser mesh of k-points may change the gradient by up to a quarter, or by 0.04 × 10²¹ V/m² where it is small.", "Where the asymmetry is near 1, Vzz's sign and axis say little."]}, "run_times": {"this_property": ["r²SCAN single point with electric field gradients, 2 runs (10 atoms, spin-polarised): 90 s (1,372 k-points) and 2.5 min (2,880 k-points) on 16 vCPUs (AMD EPYC).", "r²SCAN single point (10 atoms, 640 k-points, spin-polarised): 53 s on 16 vCPUs (AMD EPYC).", "Together these used 78 vCPU-minutes."]}}